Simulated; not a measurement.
{"formula": "PdTe4", "space_group": "Pmna", "property": "optical response and colour of a metal", "method": {"name": "r²SCAN+rVV10", "program": "dft", "known_error": "In our tests on 21 metals, its reflectance near 633 nm missed the measured one by 4 percentage points in the median, but by 19 to 28 in copper, TiN and AuAl₂, and in an earlier test by 38 in VN."}, "notes": ["The spectrum is that of independent particles, without local fields or spin–orbit coupling. The free electrons' damping isn't calculated, but taken as 0.1 eV. The transitions between bands are smeared by 0.1 eV, and their lifetimes, which would smooth peaks and dips, are left out.", "A reflectance is a flat surface's at normal incidence, and the colour is that of its mirror reflection in daylight. They and ε are means over polarisations. The film is free-standing and has that mean ε, and the sunlight is AM1.5G. The sphere is far smaller than the wavelength, and a value for a range is a mean over photon energy.", "Local fields would change ε most for light polarised perpendicular to its layers.", "The lowest plasmon is taken as the first energy at which ε₁ rises through zero with an ε₂ under 2, or under 5 if that zero is sharp. The strongest peak of energy loss can lie far higher. Over 8 eV ε₁ often grazes zero, so the plasmon can be many eV wide, and another zero could have counted. Its energy hasn't been tested against measurement."], "values": {"unscreened_plasma_energy_of_free_electrons_eV": 3.0, "least_unscreened_plasma_energy_over_polarisations_eV": 2.35, "polarisation_of_plasmon_and_onset": "along c", "lowest_plasmon_eV": 17.46, "interband_onset_eV": null, "reflectance_percent": {"450 nm": 64, "550 nm": 62, "633 nm": 65, "650 nm": 65}, "permittivity_at_633_nm": {"ε1": -10, "ε2": 30}, "interband_ε2": {"0.5 eV": 69, "0.75 eV": 47, "1 eV": 33, "1.25 eV": 39, "1.5 eV": 44, "2 eV": 28, "3 eV": 12, "5 eV": 3.3}, "plasmonic_quality_−ε1/ε2_at_633_nm": 0.34, "colour_CIELAB": {"L*": 83, "a*": 2, "b*": -1, "C*": 2}, "sunlight_absorbed_by_an_opaque_piece_percent": 37, "daylight_through_a_10_nm_film_percent": 17, "width_of_hyperbolic_range_eV": 0.0, "absorption_of_a_small_sphere_in_water_um2_per_um3": {"400 to 700 nm": 15, "700 to 1350 nm": 3.7}, "mean_interband_ε2_from_800_to_2500_nm": 44}, "structure": {"cell": {"a": 7.358, "b": 7.009, "c": 5.452}, "sites": [["Pd", "2a", 0, 0, 0], ["Te", "4g", 0.25, 0.205, 0.25], ["Te", "4h", 0, 0.2923, 0.6781]], "relaxed_in": "r²SCAN+rVV10", "starting_structure": "a calculated one from the Alexandria database"}, "ground_state": {"method": "r²SCAN+rVV10", "program": "dft", "energy_above_hull_meV_per_atom": 69, "magnetic_order": "none"}, "notes_on_the_results": {"notes": ["The free electrons' plasma energy is 3.00 eV (3.1 along a, 2.4 along b and 3.4 along c). The plasmon is given for light polarised along c, where the crystal conducts best. That polarisation's ε₁ first rises through zero at 0.82 eV, but with an ε₂ of 44 that is too damped to count as a plasmon. The lowest zero that is sharp, or has little loss, is the plasmon at 17.46 eV. By axis, the lowest plasmons are: none under 8 eV (a zero at 0.33 eV is too damped) along a, 3.84 eV (a zero at 0.26 eV is too damped) along b and none under 8 eV (a zero at 0.82 eV is too damped) along c.", "Up to 8 eV, the mean ε₂ of the transitions between bands has local peaks of 44 at 1.4 eV and 5.1 at 6.8 eV. For light polarised along c, the ε₂ of the transitions between bands is already over 1 at 0.3 eV, the lowest energy that is looked at, so no onset is given. A clear window, in which it stays under 1 just above the plasmon, is looked for only where the plasmon lies under 5 eV.", "At 633 nm, by axis, ε is −12 + 37i along a, −3.6 + 16i along b and −15 + 36i along c. Depending on the polarisation, it reflects 69% along a, 55% along b and 70% along c, a contrast of 16 points by the unrounded values.", "Between 0.5 and 5 eV, a small sphere of it in water absorbs with its most prominent peak at 4.80 eV, where its cross-section for each volume is 115 μm² per μm³ and ε is −4.3 + 3.2i for the polarisation that absorbs most. The sphere's plasmon needs ε₁ near −3.5 and a small ε₂.", "From 3.84 eV to 7.54 eV, ε₁ is negative for one polarisation and positive for another, and that is the widest of several such stretches. But to count as hyperbolic it has to be larger in size than ε₂ in both, and no such range is 0.05 eV wide. Within that stretch it comes nearest at 4.96 eV, where ε is −1.1 + 2.6i along a, 2.5 + 3.8i along b and −3.1 + 3.2i along c."]}, "run_times": {"this_property": ["r²SCAN+rVV10 single point with independent-particle optics (10 atoms, 210 k-points, 87 empty bands): 86 min on 4 vCPUs (Intel Xeon)."]}}